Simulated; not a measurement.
{"series": "cyclo[CH(SiCl3)CHCHCHCH]* → cyclo[CH(SiCl2)CHCHCHCH]* + Cl*, on the clean faces of conductors", "what_changes": "the face", "about": "These values are gathered from the members' own records, and the series may have further members that aren't given here. A pair of members is compared in the methods that have both. The methods disagree on it if two put it in opposite orders, each by more than any stated margin, and it's otherwise too close to tell if one is within that margin. Signs are counted likewise. A percentage is null where the mean size is within the margin. Agreement between methods doesn't show that they're right.", "quantities": [{"quantity": "the reaction's energy, in eV", "methods_and_checks": ["Plane-wave PAW DFT. rev-vdW-DF2 made the structures and vibrations, from starts that learned potentials proposed, and r²SCAN+rVV10, optB88-vdW and RPBE are single points on those structures. optB88-vdW is close kin to rev-vdW-DF2, so their agreement shows little, and RPBE has no dispersion, so it binds large fragments too weakly. A star marks what is adsorbed. Each fragment is alone in its cell on a clean face, where a film that grows is crowded and rough. Energies are electronic, with no zero-point energy unless they say so. Against 9 binding energies of H, O and small molecules on Ru, Rh and Ir, derived from measurements, the mean absolute error was 0.33 eV (29% of the mean size) in rev-vdW-DF2, 0.49 (43%) in r²SCAN+rVV10, 0.33 (29%) in optB88-vdW and 0.29 (25%) in RPBE. In rev-vdW-DF2, all of them were too strong. RPBE's error is mostly that of NH₃ and two alkanes, which it binds too weakly or not at all. In rev-vdW-DF2, 7 differences between them of over 0.2 eV (0.61 on average) were 25% off, and 100% had the right sign. So rev-vdW-DF2 missed our pass mark (0.2 eV and 25%, with differences under 50% off and 85% right in sign). Trends between faces are barely tested. No measured case had a halogen, a precursor or a large ligand, or was on Mo or a compound."], "members": [{"member": "C49-TiSi₂(021)", "note": "cyclo[CH(SiCl3)CHCHCHCH]* is taken as it lands from the gas, with no full bond from its Si to the slab. A form with one may be much lower, and may be the one in which it lands on another face.", "rev-vdW-DF2": -0.82, "r²SCAN+rVV10": -0.74, "optB88-vdW": -0.69, "RPBE": -0.49}, {"member": "C54-TiSi₂(111)", "note": "cyclo[CH(SiCl3)CHCHCHCH]* is taken as it lands from the gas, with no full bond from its Si to the slab. A form with one may be much lower, and may be the one in which it lands on another face.", "rev-vdW-DF2": -0.45, "r²SCAN+rVV10": -0.33, "optB88-vdW": -0.37, "RPBE": -0.11}, {"member": "C54-TiSi₂(131)", "note": "cyclo[CH(SiCl3)CHCHCHCH]* is taken as it lands from the gas, with no full bond from its Si to the slab. A form with one may be much lower, and may be the one in which it lands on another face.", "rev-vdW-DF2": -2.09, "r²SCAN+rVV10": -2.09, "optB88-vdW": -2.05, "RPBE": -1.74}, {"member": "CoSi(100)", "note": "cyclo[CH(SiCl3)CHCHCHCH]* is taken as it lands from the gas, with no full bond from its Si to the slab. A form with one may be much lower, and may be the one in which it lands on another face.", "rev-vdW-DF2": -1.14, "r²SCAN+rVV10": -1.2, "optB88-vdW": -1.07, "RPBE": -0.8}, {"member": "CoSi₂(110)", "note": "cyclo[CH(SiCl3)CHCHCHCH]* is taken as it lands from the gas, with no full bond from its Si to the slab. A form with one may be much lower, and may be the one in which it lands on another face.", "rev-vdW-DF2": -0.81, "r²SCAN+rVV10": -0.94, "optB88-vdW": -0.69, "RPBE": -0.47}, {"member": "CoSi₂(111)", "note": "cyclo[CH(SiCl3)CHCHCHCH]* is taken as it lands from the gas, with no full bond from its Si to the slab. A form with one may be much lower, and may be the one in which it lands on another face.", "rev-vdW-DF2": -0.72, "r²SCAN+rVV10": -1.06, "optB88-vdW": -0.5, "RPBE": 0.01}, {"member": "CsCl-type RuSi(110)", "note": "cyclo[CH(SiCl3)CHCHCHCH]* is taken as it lands from the gas, with no full bond from its Si to the slab. A form with one may be much lower, and may be the one in which it lands on another face.", "rev-vdW-DF2": -0.78, "r²SCAN+rVV10": -0.76, "RPBE": -0.05}, {"member": "HfSi(210)", "note": "cyclo[CH(SiCl3)CHCHCHCH]* is taken as it lands from the gas, with no full bond from its Si to the slab. A form with one may be much lower, and may be the one in which it lands on another face.", "rev-vdW-DF2": -2.07, "r²SCAN+rVV10": -1.99, "optB88-vdW": -2.08, "RPBE": -1.72}, {"member": "IrSi(011)", "note": "cyclo[CH(SiCl3)CHCHCHCH]* is taken as it lands from the gas, with no full bond from its Si to the slab. A form with one may be much lower, and may be the one in which it lands on another face.", "rev-vdW-DF2": -1.7, "r²SCAN+rVV10": -1.88, "optB88-vdW": -1.6, "RPBE": -0.96}, {"member": "MnP-type RhSi(011)", "note": "cyclo[CH(SiCl3)CHCHCHCH]* is taken as it lands from the gas, with no full bond from its Si to the slab. A form with one may be much lower, and may be the one in which it lands on another face.", "rev-vdW-DF2": -1.62, "r²SCAN+rVV10": -1.73, "optB88-vdW": -1.54, "RPBE": -0.87}, {"member": "Mo₃Si(110)", "note": "cyclo[CH(SiCl3)CHCHCHCH]* is taken as it lands from the gas, with no full bond from its Si to the slab. A form with one may be much lower, and may be the one in which it lands on another face.", "rev-vdW-DF2": -1.55, "r²SCAN+rVV10": -1.51, "optB88-vdW": -1.39, "RPBE": -0.9}, {"member": "Mo₅Si₃(110)", "note": "cyclo[CH(SiCl3)CHCHCHCH]* is taken as it lands from the gas, with no full bond from its Si to the slab. A form with one may be much lower, and may be the one in which it lands on another face.", "rev-vdW-DF2": -1.26, "r²SCAN+rVV10": -1.2, "optB88-vdW": -1.27, "RPBE": -0.75}, {"member": "NbSi₂(10-12)", "note": "cyclo[CH(SiCl3)CHCHCHCH]* is taken as it lands from the gas, with no full bond from its Si to the slab. A form with one may be much lower, and may be the one in which it lands on another face.", "rev-vdW-DF2": -0.95, "r²SCAN+rVV10": -0.85, "optB88-vdW": -0.82, "RPBE": -0.19}, {"member": "NiSi(010)", "note": "cyclo[CH(SiCl3)CHCHCHCH]* is taken as it lands from the gas, with no full bond from its Si to the slab. A form with one may be much lower, and may be the one in which it lands on another face.", "rev-vdW-DF2": -0.99, "r²SCAN+rVV10": -1.08, "optB88-vdW": -0.92, "RPBE": -0.52}, {"member": "NiSi(111)", "note": "cyclo[CH(SiCl3)CHCHCHCH]* is taken as it lands from the gas, with no full bond from its Si to the slab. A form with one may be much lower, and may be the one in which it lands on another face.", "rev-vdW-DF2": -1.17, "r²SCAN+rVV10": -1.24, "optB88-vdW": -1.05, "RPBE": -0.65}, {"member": "NiSi₂(111)", "note": "cyclo[CH(SiCl3)CHCHCHCH]* is taken as it lands from the gas, with no full bond from its Si to the slab. A form with one may be much lower, and may be the one in which it lands on another face.", "rev-vdW-DF2": -0.7, "r²SCAN+rVV10": -0.81, "optB88-vdW": -0.71, "RPBE": -0.46}, {"member": "PtSi(011)", "note": "cyclo[CH(SiCl3)CHCHCHCH]* is taken as it lands from the gas, with no full bond from its Si to the slab. A form with one may be much lower, and may be the one in which it lands on another face.", "rev-vdW-DF2": -1.0, "r²SCAN+rVV10": -1.11, "optB88-vdW": -0.96, "RPBE": -0.47}, {"member": "ScSi(010)", "note": "cyclo[CH(SiCl3)CHCHCHCH]* is taken as it lands from the gas, with no full bond from its Si to the slab. A form with one may be much lower, and may be the one in which it lands on another face.", "rev-vdW-DF2": -2.35, "r²SCAN+rVV10": -2.45, "optB88-vdW": -2.45, "RPBE": -2.48}, {"member": "TaSi₂(10-12)", "note": "cyclo[CH(SiCl3)CHCHCHCH]* is taken as it lands from the gas, with no full bond from its Si to the slab. A form with one may be much lower, and may be the one in which it lands on another face.", "rev-vdW-DF2": -1.01, "r²SCAN+rVV10": -0.95, "optB88-vdW": -0.89, "RPBE": -0.28}, {"member": "TiSi(210)", "note": "cyclo[CH(SiCl3)CHCHCHCH]* is taken as it lands from the gas, with no full bond from its Si to the slab. A form with one may be much lower, and may be the one in which it lands on another face.", "rev-vdW-DF2": -1.64, "r²SCAN+rVV10": -1.49, "optB88-vdW": -1.61, "RPBE": -1.13}, {"member": "Ti₅Si₃(0001)", "note": "cyclo[CH(SiCl3)CHCHCHCH]* is taken as it lands from the gas, with no full bond from its Si to the slab. A form with one may be much lower, and may be the one in which it lands on another face. cyclo[CH(SiCl3)CHCHCHCH]* has no spin in r²SCAN+rVV10, which would make the slab a stronger magnet. Its energy includes rev-vdW-DF2's change with spin less the clean slab's, of -0.01 eV. cyclo[CH(SiCl3)CHCHCHCH]* had the program's warning on its electronic state: unconfirmed state. Cl* has no spin in r²SCAN+rVV10, which would make the slab a stronger magnet. Its energy includes rev-vdW-DF2's change with spin less the clean slab's, of -0.03 eV. Cl* had the program's warning on its electronic state: unconfirmed state. cyclo[CH(SiCl2)CHCHCHCH]* has no spin in r²SCAN+rVV10, which would make the slab a stronger magnet. Its energy includes rev-vdW-DF2's change with spin less the clean slab's, of -0.06 eV. cyclo[CH(SiCl2)CHCHCHCH]* had the program's warning on its electronic state: changed order, unconfirmed state.", "rev-vdW-DF2": -2.85, "r²SCAN+rVV10": -2.84, "optB88-vdW": -2.68, "RPBE": -2.07}, {"member": "ZrSi₂(021)", "note": "cyclo[CH(SiCl3)CHCHCHCH]* is taken as it lands from the gas, with no full bond from its Si to the slab. A form with one may be much lower, and may be the one in which it lands on another face.", "rev-vdW-DF2": -0.77, "r²SCAN+rVV10": -0.76, "optB88-vdW": -0.68, "RPBE": -0.42}, {"member": "hexagonal MoSi₂(10-11)", "note": "cyclo[CH(SiCl3)CHCHCHCH]* is taken as it lands from the gas, with no full bond from its Si to the slab. A form with one may be much lower, and may be the one in which it lands on another face.", "rev-vdW-DF2": -1.04, "r²SCAN+rVV10": -1.07, "optB88-vdW": -0.91, "RPBE": -0.28}, {"member": "tetragonal MoSi₂(110)", "note": "cyclo[CH(SiCl3)CHCHCHCH]* is taken as it lands from the gas, with no full bond from its Si to the slab. A form with one may be much lower, and may be the one in which it lands on another face.", "rev-vdW-DF2": -1.52, "r²SCAN+rVV10": -1.35, "optB88-vdW": -1.45, "RPBE": -0.85}, {"member": "tetragonal MoSi₂(112)", "note": "cyclo[CH(SiCl3)CHCHCHCH]* is taken as it lands from the gas, with no full bond from its Si to the slab. A form with one may be much lower, and may be the one in which it lands on another face. cyclo[CH(SiCl2)CHCHCHCH]* moves an atom of the slab by 1.02 Å, so it doesn't simply lie on the face as that was cut.", "rev-vdW-DF2": -1.03, "r²SCAN+rVV10": -1.06, "optB88-vdW": -0.94, "RPBE": -0.55}, {"member": "δ-Ni₂Si(100)", "note": "cyclo[CH(SiCl3)CHCHCHCH]* is taken as it lands from the gas, with no full bond from its Si to the slab. A form with one may be much lower, and may be the one in which it lands on another face.", "rev-vdW-DF2": -1.19, "r²SCAN+rVV10": -1.31, "optB88-vdW": -1.06, "RPBE": -0.64}]}, {"quantity": "the barrier, as the rise from the reactants to the highest of them, the top and the products, in eV", "methods_and_checks": ["Plane-wave PAW DFT. rev-vdW-DF2 made the structures and vibrations, from starts that learned potentials proposed, and r²SCAN+rVV10, optB88-vdW and RPBE are single points on those structures. optB88-vdW is close kin to rev-vdW-DF2, so their agreement shows little, and RPBE has no dispersion, so it binds large fragments too weakly. A star marks what is adsorbed. Each fragment is alone in its cell on a clean face, where a film that grows is crowded and rough. Energies are electronic, with no zero-point energy unless they say so. Against 15 barriers of small molecules on Ru, Rh, Ir and NiAl, derived from measurements (three are those of functionals that match molecular beams, one of them RPBE), the mean absolute error was 0.41 eV (46% of the mean size) in rev-vdW-DF2, 0.50 (55%) in r²SCAN+rVV10, 0.35 (39%) in optB88-vdW and 0.16 (18%) in RPBE. On average rev-vdW-DF2 put the 7 from the gas 0.56 eV (77%) too low, the 5 splittings on the surface 0.29 eV (31%) too low and the 3 recombinations 0.28 eV (22%) too high. In rev-vdW-DF2, 29 differences between them of over 0.2 eV (0.87 on average) were 58% off, and 86% had the right sign. So rev-vdW-DF2 missed our pass mark (0.2 eV and 25%, with differences under 50% off and 85% right in sign). RPBE met it. Trends between faces are barely tested. No measured case had a halogen, a precursor or a large ligand, or was on Mo or a silicide."], "members": [{"member": "C49-TiSi₂(021)", "note": "The reactants are still whole on both sides of this saddle, so it only changes how they're bound. cyclo[CH(SiCl3)CHCHCHCH]* is taken as it lands from the gas, with no full bond from its Si to the slab. A form with one may be much lower, and may be the one in which it lands on another face.", "rev-vdW-DF2": 0.67, "r²SCAN+rVV10": 0.76, "optB88-vdW": 0.82, "RPBE": 1.3}, {"member": "C54-TiSi₂(111)", "note": "cyclo[CH(SiCl3)CHCHCHCH]* is taken as it lands from the gas, with no full bond from its Si to the slab. A form with one may be much lower, and may be the one in which it lands on another face.", "rev-vdW-DF2": 0.98, "r²SCAN+rVV10": 1.12, "optB88-vdW": 1.02, "RPBE": 0.91}, {"member": "C54-TiSi₂(131)", "note": "cyclo[CH(SiCl3)CHCHCHCH]* is taken as it lands from the gas, with no full bond from its Si to the slab. A form with one may be much lower, and may be the one in which it lands on another face.", "rev-vdW-DF2": 0.49, "r²SCAN+rVV10": 0.5, "optB88-vdW": 0.44, "RPBE": 0.67}, {"member": "CoSi(100)", "note": "The reactants are still whole on both sides of this saddle, so it only changes how they're bound. cyclo[CH(SiCl3)CHCHCHCH]* is taken as it lands from the gas, with no full bond from its Si to the slab. A form with one may be much lower, and may be the one in which it lands on another face.", "rev-vdW-DF2": 0.69, "r²SCAN+rVV10": 0.75, "optB88-vdW": 0.76, "RPBE": 1.01}, {"member": "CoSi₂(110)", "note": "cyclo[CH(SiCl3)CHCHCHCH]* is taken as it lands from the gas, with no full bond from its Si to the slab. A form with one may be much lower, and may be the one in which it lands on another face.", "rev-vdW-DF2": 0.76, "r²SCAN+rVV10": 0.8, "optB88-vdW": 0.86, "RPBE": 1.13}, {"member": "CoSi₂(111)", "note": "cyclo[CH(SiCl3)CHCHCHCH]* is taken as it lands from the gas, with no full bond from its Si to the slab. A form with one may be much lower, and may be the one in which it lands on another face.", "rev-vdW-DF2": 1.21, "r²SCAN+rVV10": 1.27, "optB88-vdW": 1.25, "RPBE": 1.29}, {"member": "CsCl-type RuSi(110)", "note": "The reactants are still whole on both sides of this saddle, so it only changes how they're bound. cyclo[CH(SiCl3)CHCHCHCH]* is taken as it lands from the gas, with no full bond from its Si to the slab. A form with one may be much lower, and may be the one in which it lands on another face.", "rev-vdW-DF2": 1.49, "r²SCAN+rVV10": 1.58, "optB88-vdW": 1.49, "RPBE": 2.01}, {"member": "HfSi(210)", "note": "cyclo[CH(SiCl3)CHCHCHCH]* is taken as it lands from the gas, with no full bond from its Si to the slab. A form with one may be much lower, and may be the one in which it lands on another face.", "rev-vdW-DF2": 0.33, "r²SCAN+rVV10": 0.44, "optB88-vdW": 0.43, "RPBE": 0.78}, {"member": "IrSi(011)", "note": "cyclo[CH(SiCl3)CHCHCHCH]* is taken as it lands from the gas, with no full bond from its Si to the slab. A form with one may be much lower, and may be the one in which it lands on another face. ", "rev-vdW-DF2": 1.49, "r²SCAN+rVV10": 1.67, "optB88-vdW": 1.49, "RPBE": 1.94}, {"member": "MnP-type RhSi(011)", "note": "cyclo[CH(SiCl3)CHCHCHCH]* is taken as it lands from the gas, with no full bond from its Si to the slab. A form with one may be much lower, and may be the one in which it lands on another face.", "rev-vdW-DF2": 1.3, "r²SCAN+rVV10": 1.47, "optB88-vdW": 1.19, "RPBE": 1.37}, {"member": "Mo₃Si(110)", "note": "The reactants are still whole on both sides of this saddle, so it only changes how they're bound. cyclo[CH(SiCl3)CHCHCHCH]* is taken as it lands from the gas, with no full bond from its Si to the slab. A form with one may be much lower, and may be the one in which it lands on another face.", "r²SCAN+rVV10": 0.7, "optB88-vdW": 0.67, "RPBE": 0.56}, {"member": "Mo₅Si₃(110)", "note": "cyclo[CH(SiCl3)CHCHCHCH]* is taken as it lands from the gas, with no full bond from its Si to the slab. A form with one may be much lower, and may be the one in which it lands on another face.", "rev-vdW-DF2": 0.99, "r²SCAN+rVV10": 1.11, "optB88-vdW": 0.94, "RPBE": 1.32}, {"member": "NbSi₂(10-12)", "note": "cyclo[CH(SiCl3)CHCHCHCH]* is taken as it lands from the gas, with no full bond from its Si to the slab. A form with one may be much lower, and may be the one in which it lands on another face. The top moves distant atoms of the slab by up to 0.78 Å, so its energy may include a change of the face itself.", "rev-vdW-DF2": 1.36, "r²SCAN+rVV10": 1.35, "optB88-vdW": 1.33, "RPBE": 1.67}, {"member": "NiSi(010)", "note": "cyclo[CH(SiCl3)CHCHCHCH]* is taken as it lands from the gas, with no full bond from its Si to the slab. A form with one may be much lower, and may be the one in which it lands on another face.", "rev-vdW-DF2": 1.42, "r²SCAN+rVV10": 1.52, "optB88-vdW": 1.44, "RPBE": 1.58}, {"member": "NiSi(111)", "note": "cyclo[CH(SiCl3)CHCHCHCH]* is taken as it lands from the gas, with no full bond from its Si to the slab. A form with one may be much lower, and may be the one in which it lands on another face.", "rev-vdW-DF2": 1.09, "r²SCAN+rVV10": 1.29, "optB88-vdW": 1.11, "RPBE": 1.3}, {"member": "NiSi₂(111)", "note": "cyclo[CH(SiCl3)CHCHCHCH]* is taken as it lands from the gas, with no full bond from its Si to the slab. A form with one may be much lower, and may be the one in which it lands on another face.", "rev-vdW-DF2": 1.34, "r²SCAN+rVV10": 1.56, "optB88-vdW": 1.36, "RPBE": 1.68}, {"member": "PtSi(011)", "note": "cyclo[CH(SiCl3)CHCHCHCH]* is taken as it lands from the gas, with no full bond from its Si to the slab. A form with one may be much lower, and may be the one in which it lands on another face.", "rev-vdW-DF2": 1.09, "r²SCAN+rVV10": 1.12, "optB88-vdW": 1.1, "RPBE": 1.14}, {"member": "ScSi(010)", "note": "cyclo[CH(SiCl3)CHCHCHCH]* is taken as it lands from the gas, with no full bond from its Si to the slab. A form with one may be much lower, and may be the one in which it lands on another face.", "rev-vdW-DF2": 0.22, "r²SCAN+rVV10": 0.21, "optB88-vdW": 0.21, "RPBE": 0.25}, {"member": "TaSi₂(10-12)", "note": "cyclo[CH(SiCl3)CHCHCHCH]* is taken as it lands from the gas, with no full bond from its Si to the slab. A form with one may be much lower, and may be the one in which it lands on another face.", "rev-vdW-DF2": 1.39, "r²SCAN+rVV10": 1.55, "optB88-vdW": 1.4, "RPBE": 1.72}, {"member": "TiSi(210)", "note": "cyclo[CH(SiCl3)CHCHCHCH]* is taken as it lands from the gas, with no full bond from its Si to the slab. A form with one may be much lower, and may be the one in which it lands on another face.", "rev-vdW-DF2": 0.63, "r²SCAN+rVV10": 0.81, "optB88-vdW": 0.73, "RPBE": 1.3}, {"member": "Ti₅Si₃(0001)", "note": "cyclo[CH(SiCl3)CHCHCHCH]* is taken as it lands from the gas, with no full bond from its Si to the slab. A form with one may be much lower, and may be the one in which it lands on another face. cyclo[CH(SiCl3)CHCHCHCH]* has no spin in r²SCAN+rVV10, which would make the slab a stronger magnet. Its energy includes rev-vdW-DF2's change with spin less the clean slab's, of -0.01 eV. cyclo[CH(SiCl3)CHCHCHCH]* had the program's warning on its electronic state: unconfirmed state. Cl* has no spin in r²SCAN+rVV10, which would make the slab a stronger magnet. Its energy includes rev-vdW-DF2's change with spin less the clean slab's, of -0.03 eV. Cl* had the program's warning on its electronic state: unconfirmed state. cyclo[CH(SiCl2)CHCHCHCH]* has no spin in r²SCAN+rVV10, which would make the slab a stronger magnet. Its energy includes rev-vdW-DF2's change with spin less the clean slab's, of -0.06 eV. cyclo[CH(SiCl2)CHCHCHCH]* had the program's warning on its electronic state: changed order, unconfirmed state. The top has no spin in r²SCAN+rVV10, which would make the slab a stronger magnet. Its energy includes rev-vdW-DF2's change with spin less the clean slab's, of -0.02 eV. The top had the program's warning on its electronic state: unconfirmed state.", "rev-vdW-DF2": 0.49, "r²SCAN+rVV10": 0.58, "optB88-vdW": 0.41, "RPBE": 0.68}, {"member": "ZrSi₂(021)", "note": "The reactants are still whole on both sides of this saddle, so it only changes how they're bound. cyclo[CH(SiCl3)CHCHCHCH]* is taken as it lands from the gas, with no full bond from its Si to the slab. A form with one may be much lower, and may be the one in which it lands on another face.", "rev-vdW-DF2": 1.17, "r²SCAN+rVV10": 1.4, "optB88-vdW": 1.25, "RPBE": 1.61}, {"member": "hexagonal MoSi₂(10-11)", "note": "cyclo[CH(SiCl3)CHCHCHCH]* is taken as it lands from the gas, with no full bond from its Si to the slab. A form with one may be much lower, and may be the one in which it lands on another face. ", "rev-vdW-DF2": 1.45, "r²SCAN+rVV10": 1.58, "optB88-vdW": 1.45, "RPBE": 1.52}, {"member": "tetragonal MoSi₂(110)", "note": "The saddle's mode hardly changes the reacting Si–Cl distance, so it's mainly another motion, such as a turn, a slide or an approach to the slab. cyclo[CH(SiCl3)CHCHCHCH]* is taken as it lands from the gas, with no full bond from its Si to the slab. A form with one may be much lower, and may be the one in which it lands on another face. ", "rev-vdW-DF2": 0.4, "r²SCAN+rVV10": 0.65, "optB88-vdW": 0.49, "RPBE": 1.09}, {"member": "tetragonal MoSi₂(112)", "note": "cyclo[CH(SiCl3)CHCHCHCH]* is taken as it lands from the gas, with no full bond from its Si to the slab. A form with one may be much lower, and may be the one in which it lands on another face. cyclo[CH(SiCl2)CHCHCHCH]* moves an atom of the slab by 1.02 Å, so it doesn't simply lie on the face as that was cut.", "rev-vdW-DF2": 1.63, "r²SCAN+rVV10": 1.9, "optB88-vdW": 1.61, "RPBE": 1.53}, {"member": "δ-Ni₂Si(100)", "note": "cyclo[CH(SiCl3)CHCHCHCH]* is taken as it lands from the gas, with no full bond from its Si to the slab. A form with one may be much lower, and may be the one in which it lands on another face. ", "r²SCAN+rVV10": 1.44, "optB88-vdW": 1.27, "RPBE": 1.76}]}]}